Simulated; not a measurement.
{"material": "amorphous Si₀.₉Lu₀.₁O₁.₉₅ on GaN", "family": "amorphous insulators on GaN and silicon carbide", "design": {"channel": "GaN", "host": "Si", "guest": "Lu", "share": 0.1, "nitrogen": 0}, "what": "one periodic stack of amorphous Si₀.₉Lu₀.₁O₁.₉₅ and GaN(0001), with two interfaces", "formula": "Ga120Lu4H18N120O87Si36", "method": "Quenched from the melt with the learned potential PET-MAD, and partly relaxed in r²SCAN with the channel's inner planes held. The barriers use this stack's line-up, HSE06 edges for the channel, and dielectric-dependent PBE0 edges for the vibrating glass. The channel is two mirrored halves, whose backs are capped with hydrogen and face each other across a gap.", "check_against_measurements": {"summary": "Barriers for holes were compared with 18 photoemission values from three groups, mostly of simple oxides on GaN. A change of insulator within one group's values was 0.63 eV off, against 1.03 eV for predicting no change, but among the metal oxides alone it was hardly better than predicting no change. Barriers for electrons failed the same check (1.6 eV off, no better than no change), and oxynitrides, the interface's own dipole and the other properties are unchecked.", "properties": {"barrier for holes": {"bar": "missed, with an error in a change of 0.63 eV, where 0.5 was allowed and predicting no change gives 1.03", "least_change_taken_as_resolved": "0.65 eV"}}, "failed": {"barrier for electrons": "an error in a change of 1.63 eV, against a bar of 0.50 and 1.60 for predicting no change"}}, "known_limit": "Against 12 measured cases on GaN and SiC, ten of this method's conduction edges were within about 0.8 eV, as often high as low. MgO's was about 3 eV too low, and that of an oxide of Al and Ti 1.5 eV too high. So a change in the barrier for electrons between insulators was no better than predicting none.", "caveats": ["By our own rule, a cell is partly crystallised if its cations' strongest Bragg peak is over half a perfect crystal's. Glassy ones have 0.15 to 0.4 of it, and some lie between.", "The hybrid's gaps of these glasses can miss those of real films by about 2 eV either way. Silica's is 9.9 eV against a measured 8.9 (Afanas'ev and Stesmans, 2000), and MgO's barriers on GaN are 2.3 eV for holes and 0.1 for electrons, against a measured 1.2 and 2.8 (Supardan and colleagues, 2019)."], "against_photoemission": "This very pair wasn't compared. In the check's SiO₂ on GaN, the barrier for holes is within 0.1 eV of the median of 2 series of measurements (whose values span 1.2 eV). This design may miss by another amount.", "quench_ps": 13.8, "partly_crystallised": false, "strongest_bragg_peak_of_the_cations": 0.23, "barriers_ev": {"electrons": 4.901, "holes": 0.848}, "r2scan_gap_at_one_k_point_ev": 0.785, "largest_force_left_ev_angstrom": 0.079, "structure_from_learned_potential": {"lattice_angstrom": [[9.567, 5.524, 0.0], [-9.567, 5.524, 0.0], [0.0, 0.0, 47.949]], "sites_fractional": [["Ga", 0.0001, 0.4998, 0.5814], ["Ga", 0.1724, 0.8385, 0.584], ["Ga", 0.9926, 0.9952, 0.5824], ["Ga", 0.1637, 0.3367, 0.5867], ["Ga", 0.3278, 0.6627, 0.5866], ["Ga", 0.3328, 0.1722, 0.5778], ["Ga", 0.4961, 0.5009, 0.585], ["Ga", 0.6717, 0.8398, 0.5805], ["Ga", 0.4877, 0.9926, 0.5866], ["Ga", 0.6698, 0.3385, 0.5867], ["Ga", 0.8362, 0.6662, 0.5815], ["Ga", 0.8243, 0.1607, 0.5887], ["N", 0.1686, 0.6711, 0.571], ["N", 0.3323, 0.0064, 0.5699], ["N", 0.1619, 0.1668, 0.5728], ["N", 0.3307, 0.4987, 0.5711], ["N", 0.4989, 0.8313, 0.5732], ["N", 0.5029, 0.3363, 0.5717], ["N", 0.6675, 0.6691, 0.5724], ["N", 0.8322, 0.0053, 0.5698], ["N", 0.6572, 0.1633, 0.5745], ["N", 0.8302, 0.4984, 0.5695], ["N", 0.0037, 0.8331, 0.5699], ["N", 0.9921, 0.3253, 0.5724], ["Ga", 0.1674, 0.6674, 0.5306], ["Ga", 0.3334, 0.9996, 0.5295], ["Ga", 0.1648, 0.1675, 0.5304], ["Ga", 0.3326, 0.4998, 0.5311], ["Ga", 0.4984, 0.8326, 0.5311], ["Ga", 0.5029, 0.3354, 0.5303], ["Ga", 0.6664, 0.6663, 0.5304], ["Ga", 0.8334, 0.002, 0.5298], ["Ga", 0.6658, 0.1664, 0.5324], ["Ga", 0.8327, 0.4991, 0.5298], ["Ga", 0.0012, 0.8331, 0.5299], ["Ga", 0.9984, 0.3308, 0.5315], ["N", 0.0, 0.5, 0.5176], ["N", 0.1667, 0.8333, 0.5176], ["N", 0.0, 0.0, 0.5176], ["N", 0.1667, 0.3333, 0.5176], ["N", 0.3333, 0.6667, 0.5176], ["N", 0.3333, 0.1667, 0.5176], ["N", 0.5, 0.5, 0.5176], ["N", 0.6667, 0.8333, 0.5176], ["N", 0.5, 0.0, 0.5176], ["N", 0.6667, 0.3333, 0.5176], ["N", 0.8333, 0.6667, 0.5176], ["N", 0.8333, 0.1667, 0.5176], ["Ga", 0.0, 0.5, 0.4768], ["Ga", 0.1667, 0.8333, 0.4768], ["Ga", 0.0, 0.0, 0.4768], ["Ga", 0.1667, 0.3333, 0.4768], ["Ga", 0.3333, 0.6667, 0.4768], ["Ga", 0.3333, 0.1667, 0.4768], ["Ga", 0.5, 0.5, 0.4768], ["Ga", 0.6667, 0.8333, 0.4768], ["Ga", 0.5, 0.0, 0.4768], ["Ga", 0.6667, 0.3333, 0.4768], ["Ga", 0.8333, 0.6667, 0.4768], ["Ga", 0.8333, 0.1667, 0.4768], ["N", 0.1667, 0.6667, 0.4635], ["N", 0.3333, 1.0, 0.4635], ["N", 0.1667, 0.1667, 0.4635], ["N", 0.3333, 0.5, 0.4635], ["N", 0.5, 0.8333, 0.4635], ["N", 0.5, 0.3333, 0.4635], ["N", 0.6667, 0.6667, 0.4635], ["N", 0.8333, 1.0, 0.4635], ["N", 0.6667, 0.1667, 0.4635], ["N", 0.8333, 0.5, 0.4635], ["N", 0.0, 0.8333, 0.4635], ["N", 1.0, 0.3333, 0.4635], ["Ga", 0.1667, 0.6667, 0.4227], ["Ga", 0.3333, 1.0, 0.4227], ["Ga", 0.1667, 0.1667, 0.4227], ["Ga", 0.3333, 0.5, 0.4227], ["Ga", 0.5, 0.8333, 0.4227], ["Ga", 0.5, 0.3333, 0.4227], ["Ga", 0.6667, 0.6667, 0.4227], ["Ga", 0.8333, 1.0, 0.4227], ["Ga", 0.6667, 0.1667, 0.4227], ["Ga", 0.8333, 0.5, 0.4227], ["Ga", 0.0, 0.8333, 0.4227], ["Ga", 1.0, 0.3333, 0.4227], ["N", 0.0, 0.5, 0.4093], ["N", 0.1667, 0.8333, 0.4093], ["N", 0.0, 0.0, 0.4093], ["N", 0.1667, 0.3333, 0.4093], ["N", 0.3333, 0.6667, 0.4093], ["N", 0.3333, 0.1667, 0.4093], ["N", 0.5, 0.5, 0.4093], ["N", 0.6667, 0.8333, 0.4093], ["N", 0.5, 0.0, 0.4093], ["N", 0.6667, 0.3333, 0.4093], ["N", 0.8333, 0.6667, 0.4093], ["N", 0.8333, 0.1667, 0.4093], ["Ga", 0.0, 0.5, 0.3685], ["Ga", 0.1667, 0.8333, 0.3685], ["Ga", 0.0, 0.0, 0.3685], ["Ga", 0.1667, 0.3333, 0.3685], ["Ga", 0.3333, 0.6667, 0.3685], ["Ga", 0.3333, 0.1667, 0.3685], ["Ga", 0.5, 0.5, 0.3685], ["Ga", 0.6667, 0.8333, 0.3685], ["Ga", 0.5, 0.0, 0.3685], ["Ga", 0.6667, 0.3333, 0.3685], ["Ga", 0.8333, 0.6667, 0.3685], ["Ga", 0.8333, 0.1667, 0.3685], ["N", 0.1667, 0.6667, 0.3551], ["N", 0.3333, 1.0, 0.3551], ["N", 0.1667, 0.1667, 0.3551], ["N", 0.3333, 0.5, 0.3551], ["N", 0.5, 0.8333, 0.3551], ["N", 0.5, 0.3333, 0.3551], ["N", 0.6667, 0.6667, 0.3551], ["N", 0.8333, 1.0, 0.3551], ["N", 0.6667, 0.1667, 0.3551], ["N", 0.8333, 0.5, 0.3551], ["N", 0.0, 0.8333, 0.3551], ["N", 1.0, 0.3333, 0.3551], ["H", 0.3333, 1.0, 0.3339], ["H", 0.1667, 0.1667, 0.3339], ["H", 0.3333, 0.5, 0.3339], ["H", 0.5, 0.8333, 0.3339], ["H", 0.6667, 0.6667, 0.3339], ["H", 0.6667, 0.1667, 0.3339], ["H", 0.8333, 0.5, 0.3339], ["H", 0.0, 0.8333, 0.3339], ["H", 1.0, 0.3333, 0.3339], ["Ga", 0.0091, 0.5183, 0.0009], ["Ga", 0.1657, 0.8343, 0.9996], ["Ga", 0.9945, 0.9955, 0.0013], ["Ga", 0.1751, 0.3283, 0.9976], ["Ga", 0.3291, 0.6587, 0.0018], ["Ga", 0.3168, 0.1471, 0.9981], ["Ga", 0.496, 0.495, 0.9989], ["Ga", 0.6668, 0.827, 0.002], ["Ga", 0.516, 0.0024, 0.0014], ["Ga", 0.669, 0.3383, 0.9984], ["Ga", 0.8345, 0.6673, 0.0008], ["Ga", 0.8223, 0.1594, 0.9997], ["N", 0.174, 0.6721, 0.0162], ["N", 0.3448, 0.9967, 0.0131], ["N", 0.162, 0.1599, 0.0143], ["N", 0.3321, 0.4937, 0.0139], ["N", 0.4998, 0.828, 0.0129], ["N", 0.4924, 0.3231, 0.0101], ["N", 0.664, 0.6616, 0.0146], ["N", 0.829, 0.9994, 0.0136], ["N", 0.6702, 0.1758, 0.0143], ["N", 0.8338, 0.4999, 0.0136], ["N", 0.9996, 0.8325, 0.0144], ["N", 0.0007, 0.3342, 0.0073], ["Ga", 0.1678, 0.6681, 0.0554], ["Ga", 0.3346, 0.9996, 0.0538], ["Ga", 0.1668, 0.1661, 0.0543], ["Ga", 0.3336, 0.4988, 0.0541], ["Ga", 0.4993, 0.8323, 0.0543], ["Ga", 0.4986, 0.3315, 0.0526], ["Ga", 0.6662, 0.6655, 0.0546], ["Ga", 0.8333, 1.0, 0.0545], ["Ga", 0.6671, 0.1686, 0.0547], ["Ga", 0.8329, 0.4999, 0.0541], ["Ga", 0.0002, 0.8329, 0.0544], ["Ga", 0.0011, 0.3338, 0.0529], ["N", 0.0, 0.5, 0.0675], ["N", 0.1667, 0.8333, 0.0675], ["N", 0.0, 0.0, 0.0675], ["N", 0.1667, 0.3333, 0.0675], ["N", 0.3333, 0.6667, 0.0675], ["N", 0.3333, 0.1667, 0.0675], ["N", 0.5, 0.5, 0.0675], ["N", 0.6667, 0.8333, 0.0675], ["N", 0.5, 0.0, 0.0675], ["N", 0.6667, 0.3333, 0.0675], ["N", 0.8333, 0.6667, 0.0675], ["N", 0.8333, 0.1667, 0.0675], ["Ga", 0.0, 0.5, 0.1083], ["Ga", 0.1667, 0.8333, 0.1083], ["Ga", 0.0, 0.0, 0.1083], ["Ga", 0.1667, 0.3333, 0.1083], ["Ga", 0.3333, 0.6667, 0.1083], ["Ga", 0.3333, 0.1667, 0.1083], ["Ga", 0.5, 0.5, 0.1083], ["Ga", 0.6667, 0.8333, 0.1083], ["Ga", 0.5, 0.0, 0.1083], ["Ga", 0.6667, 0.3333, 0.1083], ["Ga", 0.8333, 0.6667, 0.1083], ["Ga", 0.8333, 0.1667, 0.1083], ["N", 0.1667, 0.6667, 0.1217], ["N", 0.3333, 1.0, 0.1217], ["N", 0.1667, 0.1667, 0.1217], ["N", 0.3333, 0.5, 0.1217], ["N", 0.5, 0.8333, 0.1217], ["N", 0.5, 0.3333, 0.1217], ["N", 0.6667, 0.6667, 0.1217], ["N", 0.8333, 1.0, 0.1217], ["N", 0.6667, 0.1667, 0.1217], ["N", 0.8333, 0.5, 0.1217], ["N", 0.0, 0.8333, 0.1217], ["N", 1.0, 0.3333, 0.1217], ["Ga", 0.1667, 0.6667, 0.1625], ["Ga", 0.3333, 1.0, 0.1625], ["Ga", 0.1667, 0.1667, 0.1625], ["Ga", 0.3333, 0.5, 0.1625], ["Ga", 0.5, 0.8333, 0.1625], ["Ga", 0.5, 0.3333, 0.1625], ["Ga", 0.6667, 0.6667, 0.1625], ["Ga", 0.8333, 1.0, 0.1625], ["Ga", 0.6667, 0.1667, 0.1625], ["Ga", 0.8333, 0.5, 0.1625], ["Ga", 0.0, 0.8333, 0.1625], ["Ga", 1.0, 0.3333, 0.1625], ["N", 0.0, 0.5, 0.1758], ["N", 0.1667, 0.8333, 0.1758], ["N", 0.0, 0.0, 0.1758], ["N", 0.1667, 0.3333, 0.1758], ["N", 0.3333, 0.6667, 0.1758], ["N", 0.3333, 0.1667, 0.1758], ["N", 0.5, 0.5, 0.1758], ["N", 0.6667, 0.8333, 0.1758], ["N", 0.5, 0.0, 0.1758], ["N", 0.6667, 0.3333, 0.1758], ["N", 0.8333, 0.6667, 0.1758], ["N", 0.8333, 0.1667, 0.1758], ["Ga", 0.0, 0.5, 0.2167], ["Ga", 0.1667, 0.8333, 0.2167], ["Ga", 0.0, 0.0, 0.2167], ["Ga", 0.1667, 0.3333, 0.2167], ["Ga", 0.3333, 0.6667, 0.2167], ["Ga", 0.3333, 0.1667, 0.2167], ["Ga", 0.5, 0.5, 0.2167], ["Ga", 0.6667, 0.8333, 0.2167], ["Ga", 0.5, 0.0, 0.2167], ["Ga", 0.6667, 0.3333, 0.2167], ["Ga", 0.8333, 0.6667, 0.2167], ["Ga", 0.8333, 0.1667, 0.2167], ["N", 0.1667, 0.6667, 0.23], ["N", 0.3333, 1.0, 0.23], ["N", 0.1667, 0.1667, 0.23], ["N", 0.3333, 0.5, 0.23], ["N", 0.5, 0.8333, 0.23], ["N", 0.5, 0.3333, 0.23], ["N", 0.6667, 0.6667, 0.23], ["N", 0.8333, 1.0, 0.23], ["N", 0.6667, 0.1667, 0.23], ["N", 0.8333, 0.5, 0.23], ["N", 0.0, 0.8333, 0.23], ["N", 1.0, 0.3333, 0.23], ["H", 0.3333, 1.0, 0.2513], ["H", 0.1667, 0.1667, 0.2513], ["H", 0.3333, 0.5, 0.2513], ["H", 0.5, 0.8333, 0.2513], ["H", 0.6667, 0.6667, 0.2513], ["H", 0.6667, 0.1667, 0.2513], ["H", 0.8333, 0.5, 0.2513], ["H", 0.0, 0.8333, 0.2513], ["H", 1.0, 0.3333, 0.2513], ["O", 0.1656, 0.3419, 0.6243], ["O", 0.1191, 0.4807, 0.6653], ["O", 1.0, 0.4995, 0.7652], ["O", 0.6963, 0.6106, 0.8146], ["O", 0.2544, 0.2971, 0.9652], ["Si", 0.8649, 0.5099, 0.6337], ["O", 0.9162, 0.5464, 0.6656], ["O", 0.5936, 0.0471, 0.6633], ["O", 0.8737, 0.664, 0.6211], ["O", 0.8098, 0.3612, 0.8582], ["O", 0.2124, 0.9892, 0.9697], ["Lu", 0.9973, 0.5789, 0.8757], ["O", 0.3503, 0.8871, 0.6144], ["O", 0.1782, 0.7052, 0.9251], ["Si", 0.9076, 0.3588, 0.8309], ["O", 0.8522, 0.2745, 0.7394], ["Si", 0.7492, 0.0722, 0.6571], ["Si", 0.1741, 0.1103, 0.7903], ["Si", 0.7714, 0.3864, 0.9307], ["O", 0.2722, 0.5305, 0.8629], ["Si", 0.5064, 0.5127, 0.6538], ["O", 0.5194, 0.398, 0.6716], ["O", 0.3313, 0.0353, 0.8423], ["O", 0.6565, 0.8057, 0.9607], ["O", 0.6744, 0.6608, 0.9172], ["O", 0.547, 0.2128, 0.6968], ["O", 0.105, 0.2147, 0.7107], ["O", 0.1717, 0.0049, 0.7148], ["Si", 0.2435, 0.4797, 0.8937], ["Si", 0.9314, 0.1351, 0.8072], ["O", 0.4472, 0.8459, 0.9423], ["O", 0.8659, 0.2076, 0.6723], ["Si", 0.1746, 0.8261, 0.7887], ["Si", 0.4794, 0.0433, 0.8513], ["O", 0.8433, 0.8772, 0.8879], ["O", 0.8239, 0.2762, 0.9236], ["Si", 0.6633, 0.6578, 0.9501], ["O", 0.4967, 0.4437, 0.7793], ["O", 0.9135, 0.9195, 0.616], ["Lu", 0.2073, 0.8377, 0.7212], ["O", 0.7004, 0.3543, 0.9605], ["O", 0.5964, 0.4039, 0.8528], ["O", 0.8287, 0.325, 0.8006], ["Si", 0.9569, 0.2707, 0.9119], ["Si", 0.6154, 0.9176, 0.9454], ["O", 0.5201, 0.5323, 0.9616], ["O", 0.0432, 0.6682, 0.973], ["O", 0.1156, 0.7852, 0.866], ["O", 0.26, 0.3518, 0.9067], ["O", 0.3567, 0.0343, 0.6588], ["Si", 0.783, 0.9833, 0.8876], ["Si", 0.5154, 0.3395, 0.703], ["Si", 0.594, 0.542, 0.8414], ["Si", 0.7633, 0.7974, 0.6757], ["O", 0.9471, 0.2349, 0.834], ["Si", 0.4802, 0.0586, 0.6831], ["O", 0.3666, 0.2779, 0.718], ["O", 0.5601, 0.1641, 0.8737], ["O", 0.1852, 0.7517, 0.6599], ["Lu", 0.3142, 0.626, 0.8243], ["O", 0.2931, 0.2458, 0.8062], ["O", 0.6756, 0.3781, 0.9045], ["Lu", 0.9883, 0.3078, 0.706], ["O", 0.9788, 0.2365, 0.7798], ["O", 0.4386, 0.4895, 0.8299], ["O", 0.0685, 0.4228, 0.8976], ["Si", 0.7484, 0.6356, 0.7292], ["O", 0.4033, 0.9311, 0.7037], ["O", 0.2755, 0.4803, 0.7928], ["O", 0.0377, 0.2505, 0.938], ["O", 0.9093, 0.144, 0.8902], ["Si", 0.9226, 0.5907, 0.7657], ["Si", 0.6597, 0.3309, 0.8721], ["Si", 0.7573, 0.7064, 0.8875], ["O", 0.8005, 0.6684, 0.9636], ["O", 0.6958, 0.9595, 0.8596], ["Si", 0.234, 0.4841, 0.6429], ["O", 0.4991, 0.4749, 0.6213], ["Si", 0.188, 0.2552, 0.9342], ["O", 0.2468, 0.8115, 0.7615], ["O", 0.2339, 0.787, 0.8173], ["O", 0.3934, 0.8778, 0.8623], ["Si", 0.2498, 0.8657, 0.8481], ["O", 0.7605, 0.077, 0.6224], ["O", 0.581, 0.0537, 0.8262], ["O", 0.9718, 0.9837, 0.9635], ["O", 0.2012, 0.9813, 0.7927], ["O", 0.658, 0.038, 0.9693], ["O", 0.1288, 0.8874, 0.6248], ["O", 0.1674, 0.1039, 0.9253], ["O", 0.9191, 0.8235, 0.6655], ["Si", 0.66, 0.5561, 0.7828], ["O", 0.0387, 0.5127, 0.8357], ["Si", 0.3096, 0.692, 0.9373], ["O", 0.361, 0.5036, 0.6628], ["Si", 0.0928, 0.9739, 0.9468], ["O", 0.7724, 0.0057, 0.8063], ["O", 0.6873, 0.9591, 0.9155], ["Si", 0.0811, 0.6006, 0.6748], ["O", 0.1764, 0.152, 0.7582], ["O", 0.0059, 0.7215, 0.7865], ["O", 0.1005, 0.6165, 0.7071], ["O", 0.7524, 0.9325, 0.6682], ["O", 0.5208, 0.7876, 0.8192], ["Si", 0.0364, 0.6863, 0.9398], ["Si", 0.2676, 0.8924, 0.6421], ["O", 0.0345, 0.8257, 0.9308], ["Si", 0.3669, 0.4102, 0.8002], ["O", 0.9042, 0.6535, 0.7352], ["Si", 0.9068, 0.328, 0.7703], ["O", 0.8426, 0.6322, 0.8788], ["O", 0.915, 0.5411, 0.9261], ["O", 0.7562, 0.7516, 0.7075], ["O", 0.6299, 0.6569, 0.8651], ["O", 0.6424, 0.6681, 0.6578], ["O", 0.2986, 0.6198, 0.6229], ["O", 0.761, 0.4929, 0.7753], ["O", 0.3422, 0.6111, 0.9137], ["O", 0.268, 0.6073, 0.966], ["Si", 0.9611, 0.8289, 0.6339], ["O", 0.7155, 0.3864, 0.6237], ["Si", 0.6387, 0.9406, 0.8271], ["Si", 0.2, 0.1567, 0.7244], ["O", 0.9928, 0.508, 0.6185], ["O", 0.0295, 0.0664, 0.8068], ["O", 0.6414, 0.4764, 0.7186], ["O", 0.6981, 0.672, 0.7583]]}, "structure_after_r2scan": {"lattice_angstrom": [[9.567, 5.524, 0.0], [-9.567, 5.524, 0.0], [0.0, 0.0, 47.949]], "sites_fractional": [["Ga", 0.0011, 0.4995, 0.5822], ["Ga", 0.176, 0.8389, 0.5849], ["Ga", 0.9943, 0.9943, 0.583], ["Ga", 0.1651, 0.3369, 0.5874], ["Ga", 0.3293, 0.6626, 0.5874], ["Ga", 0.3352, 0.1732, 0.5788], ["Ga", 0.4978, 0.5015, 0.5853], ["Ga", 0.6755, 0.8443, 0.5834], ["Ga", 0.4892, 0.992, 0.5873], ["Ga", 0.6711, 0.339, 0.5872], ["Ga", 0.8379, 0.6668, 0.5825], ["Ga", 0.8237, 0.1578, 0.5884], ["N", 0.17, 0.6706, 0.5713], ["N", 0.3341, 0.007, 0.5702], ["N", 0.1635, 0.1669, 0.5732], ["N", 0.3318, 0.4987, 0.5714], ["N", 0.5007, 0.8315, 0.5737], ["N", 0.5049, 0.3369, 0.5715], ["N", 0.6696, 0.6716, 0.5732], ["N", 0.8353, 0.005, 0.5697], ["N", 0.6583, 0.1637, 0.5745], ["N", 0.832, 0.4995, 0.5698], ["N", 0.0063, 0.8328, 0.5704], ["N", 0.9929, 0.3251, 0.5727], ["Ga", 0.1676, 0.6675, 0.531], ["Ga", 0.3335, 0.9996, 0.5299], ["Ga", 0.1649, 0.1675, 0.5309], ["Ga", 0.3326, 0.4999, 0.5314], ["Ga", 0.4992, 0.8325, 0.5318], ["Ga", 0.503, 0.3353, 0.5306], ["Ga", 0.6668, 0.6673, 0.5312], ["Ga", 0.8333, 0.0015, 0.53], ["Ga", 0.6656, 0.1664, 0.5326], ["Ga", 0.8329, 0.4994, 0.5302], ["Ga", 0.0014, 0.833, 0.5304], ["Ga", 0.9984, 0.3307, 0.5318], ["N", 0.0, 0.5, 0.5176], ["N", 0.1667, 0.8333, 0.5176], ["N", 0.0, 0.0, 0.5176], ["N", 0.1667, 0.3333, 0.5176], ["N", 0.3333, 0.6667, 0.5176], ["N", 0.3333, 0.1667, 0.5176], ["N", 0.5, 0.5, 0.5176], ["N", 0.6667, 0.8333, 0.5176], ["N", 0.5, 0.0, 0.5176], ["N", 0.6667, 0.3333, 0.5176], ["N", 0.8333, 0.6667, 0.5176], ["N", 0.8333, 0.1667, 0.5176], ["Ga", 0.0, 0.5, 0.4768], ["Ga", 0.1667, 0.8333, 0.4768], ["Ga", 0.0, 0.0, 0.4768], ["Ga", 0.1667, 0.3333, 0.4768], ["Ga", 0.3333, 0.6667, 0.4768], ["Ga", 0.3333, 0.1667, 0.4768], ["Ga", 0.5, 0.5, 0.4768], ["Ga", 0.6667, 0.8333, 0.4768], ["Ga", 0.5, 0.0, 0.4768], ["Ga", 0.6667, 0.3333, 0.4768], ["Ga", 0.8333, 0.6667, 0.4768], ["Ga", 0.8333, 0.1667, 0.4768], ["N", 0.1667, 0.6667, 0.4635], ["N", 0.3333, 1.0, 0.4635], ["N", 0.1667, 0.1667, 0.4635], ["N", 0.3333, 0.5, 0.4635], ["N", 0.5, 0.8333, 0.4635], ["N", 0.5, 0.3333, 0.4635], ["N", 0.6667, 0.6667, 0.4635], ["N", 0.8333, 1.0, 0.4635], ["N", 0.6667, 0.1667, 0.4635], ["N", 0.8333, 0.5, 0.4635], ["N", 0.0, 0.8333, 0.4635], ["N", 1.0, 0.3333, 0.4635], ["Ga", 0.1667, 0.6667, 0.4227], ["Ga", 0.3333, 1.0, 0.4227], ["Ga", 0.1667, 0.1667, 0.4227], ["Ga", 0.3333, 0.5, 0.4227], ["Ga", 0.5, 0.8333, 0.4227], ["Ga", 0.5, 0.3333, 0.4227], ["Ga", 0.6667, 0.6667, 0.4227], ["Ga", 0.8333, 1.0, 0.4227], ["Ga", 0.6667, 0.1667, 0.4227], ["Ga", 0.8333, 0.5, 0.4227], ["Ga", 0.0, 0.8333, 0.4227], ["Ga", 1.0, 0.3333, 0.4227], ["N", 0.0, 0.5, 0.4093], ["N", 0.1667, 0.8333, 0.4093], ["N", 0.0, 0.0, 0.4093], ["N", 0.1667, 0.3333, 0.4093], ["N", 0.3333, 0.6667, 0.4093], ["N", 0.3333, 0.1667, 0.4093], ["N", 0.5, 0.5, 0.4093], ["N", 0.6667, 0.8333, 0.4093], ["N", 0.5, 0.0, 0.4093], ["N", 0.6667, 0.3333, 0.4093], ["N", 0.8333, 0.6667, 0.4093], ["N", 0.8333, 0.1667, 0.4093], ["Ga", 0.0, 0.5, 0.3685], ["Ga", 0.1667, 0.8333, 0.3685], ["Ga", 0.0, 0.0, 0.3685], ["Ga", 0.1667, 0.3333, 0.3685], ["Ga", 0.3333, 0.6667, 0.3685], ["Ga", 0.3333, 0.1667, 0.3685], ["Ga", 0.5, 0.5, 0.3685], ["Ga", 0.6667, 0.8333, 0.3685], ["Ga", 0.5, 0.0, 0.3685], ["Ga", 0.6667, 0.3333, 0.3685], ["Ga", 0.8333, 0.6667, 0.3685], ["Ga", 0.8333, 0.1667, 0.3685], ["N", 0.1667, 0.6667, 0.3551], ["N", 0.3333, 1.0, 0.3551], ["N", 0.1667, 0.1667, 0.3551], ["N", 0.3333, 0.5, 0.3551], ["N", 0.5, 0.8333, 0.3551], ["N", 0.5, 0.3333, 0.3551], ["N", 0.6667, 0.6667, 0.3551], ["N", 0.8333, 1.0, 0.3551], ["N", 0.6667, 0.1667, 0.3551], ["N", 0.8333, 0.5, 0.3551], ["N", 0.0, 0.8333, 0.3551], ["N", 1.0, 0.3333, 0.3551], ["H", 0.3333, 1.0, 0.3339], ["H", 0.1667, 0.1667, 0.3339], ["H", 0.3333, 0.5, 0.3339], ["H", 0.5, 0.8333, 0.3339], ["H", 0.6667, 0.6667, 0.3339], ["H", 0.6667, 0.1667, 0.3339], ["H", 0.8333, 0.5, 0.3339], ["H", 0.0, 0.8333, 0.3339], ["H", 1.0, 0.3333, 0.3339], ["Ga", 0.0084, 0.5202, 0.0004], ["Ga", 0.1635, 0.8352, 0.9992], ["Ga", 0.9946, 0.9981, 0.0014], ["Ga", 0.1743, 0.3306, 0.9975], ["Ga", 0.3282, 0.6605, 0.0018], ["Ga", 0.3166, 0.1485, 0.9983], ["Ga", 0.4954, 0.4962, 0.9987], ["Ga", 0.6662, 0.8278, 0.0018], ["Ga", 0.515, 0.0037, 0.0013], ["Ga", 0.6688, 0.3395, 0.9982], ["Ga", 0.8342, 0.6687, 0.0008], ["Ga", 0.8205, 0.1588, 0.9987], ["N", 0.1727, 0.6733, 0.0162], ["N", 0.3435, 0.997, 0.0131], ["N", 0.1624, 0.1626, 0.0144], ["N", 0.332, 0.4957, 0.0139], ["N", 0.4998, 0.8297, 0.0129], ["N", 0.4924, 0.3246, 0.0103], ["N", 0.6636, 0.6629, 0.0147], ["N", 0.828, 0.9999, 0.0137], ["N", 0.6698, 0.1768, 0.0142], ["N", 0.8335, 0.5013, 0.0136], ["N", 0.9991, 0.8346, 0.0145], ["N", 0.9995, 0.335, 0.0074], ["Ga", 0.1675, 0.6681, 0.0552], ["Ga", 0.3345, 0.9994, 0.0537], ["Ga", 0.1667, 0.1665, 0.0542], ["Ga", 0.3335, 0.499, 0.054], ["Ga", 0.4993, 0.8325, 0.0541], ["Ga", 0.4985, 0.3317, 0.0524], ["Ga", 0.6661, 0.6657, 0.0545], ["Ga", 0.833, 0.0002, 0.0543], ["Ga", 0.6672, 0.1689, 0.0544], ["Ga", 0.8329, 0.5001, 0.054], ["Ga", 0.0001, 0.8332, 0.0543], ["Ga", 0.0006, 0.3338, 0.0524], ["N", 0.0, 0.5, 0.0675], ["N", 0.1667, 0.8333, 0.0675], ["N", 0.0, 0.0, 0.0675], ["N", 0.1667, 0.3333, 0.0675], ["N", 0.3333, 0.6667, 0.0675], ["N", 0.3333, 0.1667, 0.0675], ["N", 0.5, 0.5, 0.0675], ["N", 0.6667, 0.8333, 0.0675], ["N", 0.5, 0.0, 0.0675], ["N", 0.6667, 0.3333, 0.0675], ["N", 0.8333, 0.6667, 0.0675], ["N", 0.8333, 0.1667, 0.0675], ["Ga", 0.0, 0.5, 0.1083], ["Ga", 0.1667, 0.8333, 0.1083], ["Ga", 0.0, 0.0, 0.1083], ["Ga", 0.1667, 0.3333, 0.1083], ["Ga", 0.3333, 0.6667, 0.1083], ["Ga", 0.3333, 0.1667, 0.1083], ["Ga", 0.5, 0.5, 0.1083], ["Ga", 0.6667, 0.8333, 0.1083], ["Ga", 0.5, 0.0, 0.1083], ["Ga", 0.6667, 0.3333, 0.1083], ["Ga", 0.8333, 0.6667, 0.1083], ["Ga", 0.8333, 0.1667, 0.1083], ["N", 0.1667, 0.6667, 0.1217], ["N", 0.3333, 1.0, 0.1217], ["N", 0.1667, 0.1667, 0.1217], ["N", 0.3333, 0.5, 0.1217], ["N", 0.5, 0.8333, 0.1217], ["N", 0.5, 0.3333, 0.1217], ["N", 0.6667, 0.6667, 0.1217], ["N", 0.8333, 1.0, 0.1217], ["N", 0.6667, 0.1667, 0.1217], ["N", 0.8333, 0.5, 0.1217], ["N", 0.0, 0.8333, 0.1217], ["N", 1.0, 0.3333, 0.1217], ["Ga", 0.1667, 0.6667, 0.1625], ["Ga", 0.3333, 1.0, 0.1625], ["Ga", 0.1667, 0.1667, 0.1625], ["Ga", 0.3333, 0.5, 0.1625], ["Ga", 0.5, 0.8333, 0.1625], ["Ga", 0.5, 0.3333, 0.1625], ["Ga", 0.6667, 0.6667, 0.1625], ["Ga", 0.8333, 1.0, 0.1625], ["Ga", 0.6667, 0.1667, 0.1625], ["Ga", 0.8333, 0.5, 0.1625], ["Ga", 0.0, 0.8333, 0.1625], ["Ga", 1.0, 0.3333, 0.1625], ["N", 0.0, 0.5, 0.1758], ["N", 0.1667, 0.8333, 0.1758], ["N", 0.0, 0.0, 0.1758], ["N", 0.1667, 0.3333, 0.1758], ["N", 0.3333, 0.6667, 0.1758], ["N", 0.3333, 0.1667, 0.1758], ["N", 0.5, 0.5, 0.1758], ["N", 0.6667, 0.8333, 0.1758], ["N", 0.5, 0.0, 0.1758], ["N", 0.6667, 0.3333, 0.1758], ["N", 0.8333, 0.6667, 0.1758], ["N", 0.8333, 0.1667, 0.1758], ["Ga", 0.0, 0.5, 0.2167], ["Ga", 0.1667, 0.8333, 0.2167], ["Ga", 0.0, 0.0, 0.2167], ["Ga", 0.1667, 0.3333, 0.2167], ["Ga", 0.3333, 0.6667, 0.2167], ["Ga", 0.3333, 0.1667, 0.2167], ["Ga", 0.5, 0.5, 0.2167], ["Ga", 0.6667, 0.8333, 0.2167], ["Ga", 0.5, 0.0, 0.2167], ["Ga", 0.6667, 0.3333, 0.2167], ["Ga", 0.8333, 0.6667, 0.2167], ["Ga", 0.8333, 0.1667, 0.2167], ["N", 0.1667, 0.6667, 0.23], ["N", 0.3333, 1.0, 0.23], ["N", 0.1667, 0.1667, 0.23], ["N", 0.3333, 0.5, 0.23], ["N", 0.5, 0.8333, 0.23], ["N", 0.5, 0.3333, 0.23], ["N", 0.6667, 0.6667, 0.23], ["N", 0.8333, 1.0, 0.23], ["N", 0.6667, 0.1667, 0.23], ["N", 0.8333, 0.5, 0.23], ["N", 0.0, 0.8333, 0.23], ["N", 1.0, 0.3333, 0.23], ["H", 0.3333, 1.0, 0.2513], ["H", 0.1667, 0.1667, 0.2513], ["H", 0.3333, 0.5, 0.2513], ["H", 0.5, 0.8333, 0.2513], ["H", 0.6667, 0.6667, 0.2513], ["H", 0.6667, 0.1667, 0.2513], ["H", 0.8333, 0.5, 0.2513], ["H", 0.0, 0.8333, 0.2513], ["H", 1.0, 0.3333, 0.2513], ["O", 0.1641, 0.3418, 0.6249], ["O", 0.1213, 0.4797, 0.6666], ["O", 0.9833, 0.4917, 0.7642], ["O", 0.6793, 0.6122, 0.8148], ["O", 0.2534, 0.3052, 0.965], ["Si", 0.8675, 0.5079, 0.6345], ["O", 0.9169, 0.5421, 0.6665], ["O", 0.5931, 0.0477, 0.6622], ["O", 0.8765, 0.6622, 0.6219], ["O", 0.7957, 0.3544, 0.8565], ["O", 0.2122, 0.9948, 0.9699], ["Lu", 0.9838, 0.5735, 0.8734], ["O", 0.3465, 0.8866, 0.6148], ["O", 0.1807, 0.7188, 0.9267], ["Si", 0.8917, 0.3508, 0.8288], ["O", 0.842, 0.2664, 0.7372], ["Si", 0.7426, 0.06, 0.6558], ["Si", 0.1608, 0.1049, 0.7905], ["Si", 0.7703, 0.3937, 0.9306], ["O", 0.2593, 0.5399, 0.8629], ["Si", 0.5037, 0.5032, 0.6535], ["O", 0.5168, 0.3891, 0.6713], ["O", 0.3182, 0.0345, 0.8436], ["O", 0.6559, 0.8096, 0.9606], ["O", 0.6754, 0.665, 0.917], ["O", 0.5459, 0.2068, 0.6978], ["O", 0.0954, 0.1967, 0.7103], ["O", 0.175, 0.9974, 0.7167], ["Si", 0.238, 0.4892, 0.8937], ["Si", 0.9144, 0.1273, 0.8054], ["O", 0.4472, 0.8521, 0.9444], ["O", 0.8678, 0.1961, 0.6691], ["Si", 0.166, 0.8231, 0.79], ["Si", 0.4683, 0.0456, 0.8519], ["O", 0.8367, 0.8813, 0.8872], ["O", 0.8237, 0.2826, 0.9256], ["Si", 0.6641, 0.6628, 0.9498], ["O", 0.4829, 0.4285, 0.7816], ["O", 0.9105, 0.9147, 0.6163], ["Lu", 0.2191, 0.8366, 0.7234], ["O", 0.6981, 0.3642, 0.9604], ["O", 0.586, 0.4062, 0.8533], ["O", 0.8107, 0.3137, 0.7987], ["Si", 0.9525, 0.2748, 0.9121], ["Si", 0.6159, 0.9226, 0.9452], ["O", 0.5223, 0.5368, 0.9619], ["O", 0.04, 0.6725, 0.9731], ["O", 0.1114, 0.7824, 0.8688], ["O", 0.2579, 0.3632, 0.9067], ["O", 0.3544, 0.0295, 0.6604], ["Si", 0.776, 0.9873, 0.8866], ["Si", 0.5099, 0.3312, 0.7029], ["Si", 0.5791, 0.5419, 0.8418], ["Si", 0.7539, 0.7865, 0.6755], ["O", 0.9319, 0.2277, 0.8324], ["Si", 0.4818, 0.0543, 0.6836], ["O", 0.3601, 0.2711, 0.7171], ["O", 0.5483, 0.166, 0.8745], ["O", 0.1849, 0.7468, 0.66], ["Lu", 0.2968, 0.622, 0.8229], ["O", 0.2707, 0.2376, 0.8085], ["O", 0.6764, 0.382, 0.9039], ["Lu", 0.9812, 0.292, 0.7048], ["O", 0.9655, 0.2309, 0.7784], ["O", 0.4209, 0.4832, 0.8311], ["O", 0.0626, 0.4293, 0.8984], ["Si", 0.733, 0.6262, 0.7297], ["O", 0.4135, 0.9269, 0.7044], ["O", 0.2641, 0.4733, 0.7922], ["O", 0.0352, 0.2537, 0.9377], ["O", 0.9006, 0.149, 0.8902], ["Si", 0.9103, 0.5867, 0.7662], ["Si", 0.6507, 0.3315, 0.8716], ["Si", 0.7507, 0.7101, 0.8865], ["O", 0.8017, 0.6775, 0.964], ["O", 0.6877, 0.9628, 0.8589], ["Si", 0.2351, 0.4836, 0.6437], ["O", 0.4902, 0.4607, 0.6211], ["Si", 0.1879, 0.2637, 0.9338], ["O", 0.247, 0.8065, 0.7645], ["O", 0.2212, 0.7859, 0.8194], ["O", 0.3873, 0.8832, 0.8642], ["Si", 0.2419, 0.866, 0.8501], ["O", 0.7463, 0.0544, 0.6206], ["O", 0.5678, 0.0544, 0.8267], ["O", 0.9762, 0.9952, 0.9638], ["O", 0.1895, 0.977, 0.7932], ["O", 0.6634, 0.0432, 0.9694], ["O", 0.1273, 0.8878, 0.6265], ["O", 0.1712, 0.1136, 0.9253], ["O", 0.9135, 0.8196, 0.6663], ["Si", 0.644, 0.5489, 0.7836], ["O", 0.0227, 0.5055, 0.8333], ["Si", 0.309, 0.7001, 0.9378], ["O", 0.3621, 0.5005, 0.6632], ["Si", 0.0951, 0.9832, 0.9466], ["O", 0.7538, 0.0014, 0.805], ["O", 0.681, 0.9606, 0.9149], ["Si", 0.0821, 0.5994, 0.6761], ["O", 0.1777, 0.1541, 0.7585], ["O", 0.9987, 0.7158, 0.787], ["O", 0.1025, 0.6209, 0.7083], ["O", 0.7387, 0.9192, 0.6679], ["O", 0.5044, 0.7864, 0.8199], ["Si", 0.0344, 0.6939, 0.9396], ["Si", 0.2653, 0.8899, 0.6432], ["O", 0.0317, 0.8334, 0.9313], ["Si", 0.3513, 0.4013, 0.8013], ["O", 0.8891, 0.6487, 0.7361], ["Si", 0.8918, 0.3201, 0.7686], ["O", 0.8349, 0.6354, 0.8776], ["O", 0.9131, 0.5488, 0.926], ["O", 0.7387, 0.739, 0.7072], ["O", 0.6172, 0.6572, 0.8656], ["O", 0.6417, 0.6585, 0.6561], ["O", 0.3014, 0.6199, 0.6237], ["O", 0.7507, 0.4919, 0.7772], ["O", 0.3394, 0.6206, 0.9135], ["O", 0.2667, 0.6119, 0.9662], ["Si", 0.9593, 0.827, 0.6349], ["O", 0.7184, 0.3849, 0.6241], ["Si", 0.624, 0.9402, 0.8268], ["Si", 0.1969, 0.1485, 0.7249], ["O", 0.9954, 0.5067, 0.6192], ["O", 0.0098, 0.0555, 0.8047], ["O", 0.6317, 0.4663, 0.7192], ["O", 0.6746, 0.6587, 0.7582]]}, "definitions": "The barrier for holes is the channel's valence edge less the insulator's, and that for electrons is the insulator's conduction edge less the channel's. By our own rule, the glass's valence edge passes over one filled level for every 20 anions, which in oxides usually puts it 0.2 to 0.7 eV under the highest, and with nitrogen can put it further. Its conduction edge passes over up to as many empty levels that are spread over fewer than ten atoms.", "run_times": ["r²SCAN and HSE06 on the channel's crystal (4 atoms): 11 s on 16 vCPUs (Intel Xeon).", "melt, quench and vibrations of the glass with PET-MAD, 6 runs (115 atoms): 2,272 to 2,447 s each on 4 vCPUs (AMD EPYC).", "r²SCAN relaxation of the glass in the DFT code, 6 runs (115 atoms): 280 to 426 s each on 16 vCPUs (AMD EPYC, Intel Xeon).", "levels of the glass in the DFT code, once with HSE06 and twice with dielectric-dependent PBE0, 6 runs (115 atoms): 407 to 612 s each on 16 vCPUs (AMD EPYC, Intel Xeon).", "melt and quench of the insulator on the channel with PET-MAD, 10 runs (295 atoms): 1,513 to 5,399 s each on 16 vCPUs (AMD EPYC).", "r²SCAN relaxation of the stack in the DFT code, 10 runs (385 atoms): 357 to 681 s each on 16 vCPUs (AMD EPYC, Intel Xeon)."]}